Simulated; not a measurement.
{"formula": "Pu7GeCl12", "space_group": "R-3", "property": "magnetic ground state among collinear orders", "method": {"name": "r²SCAN+U (U = 1 eV on Pu)", "program": "dft", "known_error": "Our tests don't give its error for the magnetic order of a compound of Np or Pu, and it can choose the wrong order, or give one to a crystal that really has none."}, "notes": ["The moments are spins alone, and a site's is that within a sphere whose radius is about 0.4 of its atom's shortest bond.", "A label such as Pu1 counts that element's sites, in the structure's order.", "The values with spin–orbit coupling rest on a further run, with no atom moved and the spins started along c. All the others leave it out. A small change in an actinide's spin doesn't show that the coupling matters little.", "The polarisation is averaged over about 0.1 eV.", "The moments on plutonium are the spins alone, without the orbital moment, which opposes the spin and is usually as large or larger. The real moments on plutonium, and their order, may be quite different, and in many such metals they vanish. With five 5f electrons plutonium's real moment is about 1 μB at most, and with six it is zero, so a larger spin here doesn't mean a larger real moment."], "caution": "Some of these results are doubtful; see the notes after them.", "values": {"magnetic_order": "ferromagnetic", "kind_of_order_is_decided_in_this_method": true, "net_moment_μB_per_formula_unit": 40.0, "magnetisation_T": 0.7, "site_moments_μB": {"Pu1": 5.42, "Pu2": 5.23, "Ge": -0.17}, "spin_polarisation_at_fermi_level_percent": 100, "whole_band_gap_of_the_insulating_spin_eV": 2.33, "with_spin_orbit": {"sizes_of_spin_moments_μB": {"Pu": {"from": 5.02, "to": 5.24}, "Ge": 0.17}, "net_spin_moment_μB_per_formula_unit": 39.02}, "without_it_on_the_same_k_points": {"sizes_of_spin_moments_μB": {"Pu": {"from": 5.23, "to": 5.42}, "Ge": 0.17}, "net_spin_moment_μB_per_formula_unit": 40.0}, "list_of_orders": [{"order": "parallel spins", "energy_meV_per_magnetic_atom": 0}, {"order": "spins opposed in none of the Pu2–Pu2 pairs at 4.12 Å, none of the Pu1–Pu2 pairs at 4.24 Å, 2/3 of the Pu2–Pu2 pairs at 4.37 Å and 2/3 at 5.74 Å", "energy_meV_per_magnetic_atom": 6.0}, {"order": "spins opposed in none of the Pu2–Pu2 pairs at 4.12 Å, all of the Pu1–Pu2 pairs at 4.24 Å, none of the Pu2–Pu2 pairs at 4.37 Å and none at 5.74 Å", "energy_meV_per_magnetic_atom": 15.3}, {"order": "spins opposed in none of the Pu2–Pu2 pairs at 4.12 Å, half of the Pu1–Pu2 pairs at 4.24 Å, all of the Pu2–Pu2 pairs at 4.37 Å and all at 5.74 Å", "energy_meV_per_magnetic_atom": 18.3}]}, "structure": {"cell": {"a": 14.9, "c": 10.356}, "sites": [["Pu", "3a", 0, 0, 0], ["Pu", "18f", 0.0346, 0.1754, 0.3382], ["Ge", "3b", 0, 0, 0.5], ["Cl", "18f", 0.0267, 0.5739, 0.1581], ["Cl", "18f", 0.0349, 0.1648, 0.8275]], "relaxed_in": "r²SCAN+U (U = 1 eV on Pu)", "starting_structure": "a calculated one from the Alexandria database"}, "ground_state": {"method": "r²SCAN+U", "program": "dft", "energy_above_hull_meV_per_atom": 0}, "notes_on_the_results": {"notes": ["By their coarse meshes of k-points, the list's energies can be several meV off.", "The lowest calculated mixture of competing phases rests on the fitted energy of Pu, with which that metal's compounds can be off by 1 eV for each of its atoms. Alloys and other metal-rich compounds of Pu are left out in r²SCAN+U, and one of them might lower the mixture.", "The pairs that Cl bridges at over 140° are Pu–Cl–Pu at 5.74 Å (168°).", "This is the lowest state found from ten collinear starts. The list's distances and energies, per Pu, are from rougher runs with fewer k-points, on the structure relaxed from parallel spins. With the full k-points, and relaxed only where that promised a gain, the best other state lies 5.6 meV per Pu higher. The list leaves out further states, from +18.2 up.", "The electrons with a U may settle in several states, and this is the lowest that a search found in this cell.", "It is a half-metal, with its gap in the minority spin.", "The crystal comes out as a metal with its U, which suits insulators: a U favours moments, and an order of charges or orbitals that would open a gap can be missed."]}}